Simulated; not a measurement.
{"formula": "CaPtF6", "space_group": "P-31c", "property": "Bader charges", "method": {"name": "r²SCAN, with Bader's analysis of the density", "program": "our DFT code", "known_error": "In our tests on over 100 crystals, our DFT code's and VASP's mean charges of an element differed by 0.01 e in the median, and by about 0.3 e at most, in perchlorates, where our DFT code's match a calculation with all the electrons."}, "notes": ["A Bader charge is not an oxidation state: in a salt it's usually smaller, and in an alloy it also counts how the atoms share the space.", "Our own script averages the atoms' charges, and gives any maximum of the density on a bond between two like atoms of a non-metal or metalloid to those atoms.", "The values leave out spin–orbit coupling.", "The remaining notes are on the crystal's structure and ground state.", "In our tests on compounds of Rh, Ir, Pd, Pt or Au with oxygen or a halogen, the gap in r²SCAN was typically 30 to 50% narrower than HSE06's, which may itself be too wide.", "With spin–orbit coupling a gap in r²SCAN is usually too narrow, so it needn't be nearer the real one than the gap without."], "values": {"mean_charges_e": {"Ca": 1.72, "Pt": 2.07, "F": -0.63}, "mean_basin_volumes_Å3": {"Ca": 12.1, "Pt": 12.1, "F": 15.2}}, "structure": {"cell": {"a": 5.175, "c": 9.996}, "sites": [["Ca", "2c", "1/3", "2/3", 0.25], ["Pt", "2b", 0, 0, 0], ["F", "12i", -0.0024, 0.3013, 0.1148]], "relaxed_in": "r²SCAN", "starting_structure": "a calculated one from the Alexandria database"}, "ground_state": {"method": "r²SCAN", "program": "our DFT code", "energy_above_hull_meV_per_atom": 0, "magnetic_order": "none"}, "run_times": {"this_property": ["Our DFT code, r²SCAN single point with Bader charges (16 atoms, 196 k-points): 15 s on 4 vCPUs (AMD EPYC)."]}}